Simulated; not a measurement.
{"formula": "HfC", "space_group": "Fm-3m", "property": "core-level shift in X-ray photoemission", "of": {"line": "C 1s", "reference": "graphite, in space group 194"}, "method": {"name": "r²SCAN without spin–orbit coupling, with a core electron lifted to the Fermi level on one atom in a supercell of 32 atoms, and the valence electrons relaxed (ΔSCF). Our own script subtracts the reference crystal's result", "program": "VASP 6.6.1", "known_error": "In our tests on 43 lines of metals it missed the measured shifts by 0.3 eV on average, and Pd's and Pt's in intermetallics were about 0.6 too high."}, "notes": ["A positive shift is a higher binding energy than the reference's. The initial-state part is from the level's depth in the ground state, and the screening part is positive where the hole is screened less well than in the reference. Satellites, vibrations and surfaces are left out.", "The level's depth is from the crystal's own cell, and the screening part from two runs of the supercell with the same settings, with the hole and without. There the hole's atom is a species of its own, and the others may have softer PAW files.", "The reference was calculated at its measured structure."], "structure": {"cell": {"a": 4.641}, "sites": [["Hf", "4a", 0, 0, 0], ["C", "4b", 0.5, 0.5, 0.5]], "relaxed_in": "r²SCAN", "starting_structure": "a calculated one from the Materials Project"}, "values": {"binding_energy_from_the_fermi_level_eV": 281.39, "binding_energy_shift_eV": -3.01, "initial_state_part_eV": -1.79, "screening_part_eV": -1.22, "counted_from": "the Fermi level", "reference_counted_from": "the Fermi level"}, "ground_state": {"method": "r²SCAN", "program": "our DFT code", "energy_above_hull_meV_per_atom": 0, "magnetic_order": "none"}, "run_times": {"this_property": ["VASP, r²SCAN ground state with its core levels, 2 runs: 11 s (2 atoms, 20×20×20 k-mesh) and 23 s (4 atoms, 7,290 k-points) on 16 vCPUs (AMD EPYC).", "VASP, r²SCAN ΔSCF core-level binding energy from a ground state and a core-hole run, 2 runs: 3.8 min (32 atoms, 4×4×4 k-mesh) and 6.3 min (96 atoms, 48 k-points) on 16 vCPUs.", "Together these used 2.8 vCPU-hours.", "Its runs, timed or not, include those on its reference."]}}